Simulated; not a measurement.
{"formula": "MgZnSe2", "space_group": "Pmc2_1", "property": "point defect", "of": {"defect": "Zn on Se's site", "site": ["Se", "2b", 0.5, 0.3436, 0.8662]}, "method": {"name": "DD-RSH-CAM supercell at one k-point, with the atoms held where r²SCAN+rVV10 left them after a search in PBEsol, and corrected for its size", "program": "VASP 6.6.1, with our DFT code for the band gap and the permittivities, and pydefect 0.10.1 for the correction"}, "notes": ["Charges from +2 to −4 were calculated, in a supercell of 48 atoms whose images lie 9.8 Å apart. There, at one mean-value k-point, away from Γ, VASP relaxed 24 defect structures with PBEsol, and then, with r²SCAN+rVV10, the best at each charge that the defect held. A relaxation stops, often at its first step in the second functional, once it is predicted to gain under 4 meV more in the first or 8 meV in the second, and that gain is counted. One that runs out of steps may have up to 50 meV left. The size correction (after Kumagai and Oba) uses a static permittivity of 7.6 to 8.1 by axis. Of two sites it is on the one that is lowest at a charge of −4, by 0.28 eV in PBEsol. Its other charges were started only there, and on another site its levels may differ.", "Only the nearest neighbours are listed, so longer bonds may be left out.", "The remaining notes are on the crystal's structure and ground state.", "The gap in r²SCAN+rVV10 is typically 20 to 30% too narrow, by our tests."], "caution": "Some of these results are doubtful; see the notes after them.", "values": {"host_band_gap_eV": 3.8, "stable_charges": [2, 1, 0, -1], "further_charges_may_be_stable": true, "transition_levels": [{"charges": "+2/+1", "above_valence_band_eV": 2.14, "below_conduction_band_eV": 1.66}, {"charges": "+1/0", "above_valence_band_eV": 2.63, "below_conduction_band_eV": 1.17}, {"charges": "0/-1", "above_valence_band_eV": 3.4, "below_conduction_band_eV": 0.4}]}, "structure": {"cell": {"a": 4.081, "b": 7.11, "c": 6.685}, "sites": [["Mg", "2a", 0, 0.1706, 0], ["Zn", "2b", 0.5, 0.3363, 0.4994], ["Se", "2a", 0, 0.1738, 0.3841], ["Se", "2b", 0.5, 0.3436, 0.8662]], "relaxed_in": "r²SCAN+rVV10", "starting_structure": "a calculated one from the Alexandria database"}, "ground_state": {"method": "r²SCAN+rVV10", "program": "our DFT code", "energy_above_hull_meV_per_atom": 27, "magnetic_order": "none"}, "notes_on_the_results": {"notes": ["VASP then ran DD-RSH-CAM on six of the defect's structures and on the perfect cell, with the atoms held. Those are the states that were stable in r²SCAN or might become so, and the hybrid hasn't tested any other charge. The valence-band top is the perfect cell's highest level, moved by r²SCAN's step from its k-point to the true top, and the gap of 3.8 eV is DD-RSH-CAM's by our DFT code. DD-RSH-CAM's share of exact exchange falls from 100% at short range to 19% at long range, which is the inverse of the crystal's electronic permittivity, and is half way between at 0.4 Å.", "As the Fermi level rises through the gap, the defect's charge seems to go from +2 to +1, then 0, then −1. (+2/+1) lies 2.14 eV above the valence-band top and 1.66 eV below the conduction-band bottom. (+1/0) lies 2.63 eV above the valence-band top and 1.17 eV below the conduction-band bottom. (0/−1) lies 3.40 eV above the valence-band top and 0.40 eV below the conduction-band bottom.", "Counting from the valence-band top, the study from r²SCAN+rVV10's energies, in HSE06's gap of 3.0 eV, has (+2/+1) at 1.39 eV; (+1/0) at 1.92 eV; (0/−1) at 2.70 eV. That puts (+2/+1) 1.61 eV, (+1/0) 1.08 eV and (0/−1) 0.30 eV below HSE06's conduction-band bottom.", "At a charge of −1, with one unpaired electron and 43% of the atoms' spin on two Zn, it has 2 Zn at 2.30 to 2.33 Å and 2 Mg at 2.67 Å, where Se had 2 Zn at 2.45 Å and 2 Mg at 2.55 Å, and lies 0.5 Å off the site. At a charge of 0, it has 2 Zn at 2.31 to 2.39 Å and 2 Mg at 2.85 Å, where Se had 2 Zn at 2.45 Å and 2 Mg at 2.55 Å, and lies 0.5 Å off the site. At a charge of +1, with one unpaired electron and 66% of the atoms' spin on three Zn, it has 2 Zn at 2.45 to 2.51 Å and 2 Mg at 3.00 Å, where Se had 2 Zn at 2.45 Å and 2 Mg at 2.55 Å, and lies 0.5 Å off the site. At a charge of +2, it has 2 Zn at 2.75 to 2.78 Å and 2 Mg at 3.11 to 3.20 Å, where Se had 2 Zn at 2.45 Å and 2 Mg at 2.55 Å, and lies 0.6 Å off the site.", "The study in r²SCAN has these doubts, which the hybrid hasn't tested. A separate search, for the crystal's doping limits, found this defect lower, with a formation energy at the valence-band top of −0.25 eV at a charge of +4, though perhaps on another site. So a stable charge or a level may be missing or wrong here.", "Another form of this crystal is 3 meV per atom lower, so this one may be unstable to a distortion that this supercell can't hold."], "on_the_method": {"known_error": "This sort of defect wasn't checked systematically, but donors' levels deeper than 0.1 eV were 0.4 eV from measured ones on average, and anion vacancies' 0.2 eV."}}, "run_times": {"this_property": ["Our DFT code, r²SCAN DFPT permittivity and Born charges with their ground state (8 atoms, 90 k-points, further k-points of its own for the field's response): 32 s on 16 vCPUs (AMD EPYC).", "Our DFT code, RPA@r²SCAN dielectric matrix at one q-point with its ground state (8 atoms, 2 k-points, 809 empty bands, 150 eV screening cutoff): 14 s on 16 vCPUs (Intel Xeon).", "Our DFT code, DD-RSH-CAM single point (8 atoms, 54 k-points): 24 s on 16 vCPUs (AMD EPYC).", "Our DFT code, r²SCAN single point, 2 runs (8 atoms): 7 s (54 k-points) and 10 s (192 k-points) on 4 vCPUs (AMD EPYC).", "Our DFT code, r²SCAN single point with band energies, 2 runs (8 atoms, 54 k-points): 8 s (bands at 4 k-points) and 16 s (bands at 78 k-points) on 4 vCPUs (AMD EPYC).", "Our DFT code, HSE06 single point (8 atoms, 54 k-points): 43 s on 16 vCPUs (Intel Xeon).", "Our DFT code, r²SCAN single point with band energies (8 atoms, 108 k-points, bands at 4 k-points): 7 s on 4 vCPUs (AMD EPYC).", "Our DFT code, r²SCAN DFPT Γ-point phonons, permittivity and Born charges with their ground state (8 atoms, 90 k-points, further k-points of its own for the field's response): 95 s on 16 vCPUs (Intel Xeon).", "pydefect, finite-size charge corrections, 31 runs: 1 to 3 s each on 4 vCPUs (AMD EPYC), summing to 61 s.", "Its runs, timed or not, include those on the perfect crystal, and the semilocal search for the defect's structures."]}}